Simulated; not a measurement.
{"formula": "Zr2MoNi", "space_group": "P4/mmm", "property": "plasma frequency and Fermi velocity", "method": {"name": "r²SCAN", "program": "The DFT code and BoltzTraP2 26.3.1", "known_error": "In our tests on 28 metals, its plasma frequencies missed the measured ones by 13% in the median and were mostly too high, most of all in the magnets Fe and FeSn, at 1.7 and 2.6 times the measured."}, "notes": ["BoltzTraP2 interpolated the bands from 256 irreducible k-points. The sums over the Fermi surface are at 300 K, without spin–orbit coupling. The plasma frequency is Drude's, unscreened. All electrons are taken to have one mean free path λ, which isn't calculated. Correlations that make electrons heavier are left out."], "values": {"plasma_frequency_eV": 4.46, "rms_fermi_velocity_1e5_m_per_s": 4.04, "resistivity_times_mean_free_path_1e-16_ohm_m2": 10.9, "lowest_plasma_frequency_eV": 4.23, "highest_plasma_frequency_eV": 4.58, "resistivity_times_mean_free_path_along_best_axis_1e-16_ohm_m2": 9.72, "resistivity_times_mean_free_path_along_worst_axis_1e-16_ohm_m2": 14.4}, "structure": {"cell": {"a": 3.304, "c": 6.405}, "sites": [["Zr", "2g", 0, 0, 0.252], ["Mo", "1c", 0.5, 0.5, 0], ["Ni", "1d", 0.5, 0.5, 0.5]], "relaxed_in": "r²SCAN", "starting_structure": "a calculated one from the Alexandria database"}, "ground_state": {"method": "r²SCAN", "program": "dft", "energy_above_hull_meV_per_atom": 94, "magnetic_order": "none"}, "notes_on_the_results": {"notes": ["The plasma frequency is 4.58 eV in the ab plane and 4.23 along c, with a root mean square of 4.46. On their own k-mesh, these sums have 0.82 states per eV and atom at the Fermi level.", "The resistivity times λ is 9.72 × 10⁻¹⁶ Ω m² in the ab plane and 14.4 along c, with a harmonic mean of 10.9."]}, "run_times": {"this_property": ["r²SCAN single point with band energies, 3 runs (4 atoms, 600 k-points): from 10 s (bands at 108 k-points) to 13 s (bands at 320 k-points) on 4 vCPUs (Intel Xeon), summing to 35 s.", "BoltzTraP2, band interpolation and Boltzmann transport, 2 runs (4 atoms, 5 bands): 5 s (256 irreducible k-points) and 6 s (108 irreducible k-points) on 4 vCPUs (AMD EPYC).", "Together these used 3.1 vCPU-minutes."]}}